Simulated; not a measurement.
{"formula": "HgIn2Te4", "space_group": "I-4", "property": "relaxed structure and ground state", "method": {"name": "PBE", "program": "VASP 6.6.1", "in_general": "The crystal is relaxed with density functional theory in VASP, a plane-wave PAW code, using PBE, a GGA functional, with spin. DFT starts from a learned potential's guess (PET-MAD or PET-OMat) where that lies near the starting structure, and from the starting structure too where the guess goes far. A few collinear magnetic orders are tried wherever a moment survives, and the relaxation keeps the starting symmetry unless such an order lowers it. All this is at 0 K, for perfectly ordered crystals, without zero-point energy, spin–orbit coupling, a Hubbard U or long-range dispersion forces. VASP gives the energies, forces and stresses, and our own optimiser moves the atoms and the cell, with the stress corrected for the finite cutoff.", "caveats": ["Spin–orbit coupling, which is left out, may narrow or close this gap. In our tests on 257 tellurides, pooled over methods from PBE and r²SCAN to hybrids and G₀W₀, it took 0.2 eV off the gap in the median, and up to 0.6.", "Two orderings of Hg and In have been reported. This is the one in I-4, and the one in I-42m is calculated apart."]}, "values": {"volume_Å3_per_atom": 37.22, "density_g_per_cm3": 5.99, "formation_energy_eV_per_atom": -0.3, "band_gap_eV": 0.51, "least_direct_gap_eV": 0.51, "magnetic_order": "none"}, "structure": {"cell": {"a": 6.408, "c": 12.691}, "sites": [["Hg", "2a", 0, 0, 0], ["In", "2b", 0, 0, 0.5], ["In", "2c", 0, 0.5, 0.25], ["Te", "8g", 0.2244, 0.2704, 0.6375]], "relaxed_in": "PBE", "starting_structure": "a measured one from the Crystallography Open Database", "before_relaxation": {"space_group": "I-4", "cell": {"a": 6.186, "c": 12.37}, "sites": [["Hg", "2a", 0, 0, 0], ["In", "2b", 0, 0, 0.5], ["In", "2c", 0, 0.5, 0.25], ["Te", "8g", 0.23, 0.27, 0.635]]}}, "measured": ["Measured at an unlisted temperature: a = 6.186 Å and c = 12.370 Å (Hahn et al., Zeitschrift für anorganische und allgemeine Chemie 279, 241, 1955; COD 1537380). The relaxed volume is 10.1% larger. In the measured cell, the relaxed fractional coordinates put every atom within 0.05 Å of its measured place."], "notes_on_the_results": {"notes": ["Relaxed HgIn₂Te₄: space group I-4, 7 atoms in the primitive cell, 37.22 Å³ per atom, 5.99 g/cm³", "Neighbours: Hg has 4 Te at 2.89 Å [HgTe₄ tetrahedron]. In1 has 4 Te at 2.85 Å [InTe₄ tetrahedron, angles 104 to 112°]. In2 has 4 Te at 2.86 Å [InTe₄ tetrahedron, angles 104 to 120°]. Te has 2 In at 2.85 and 2.86 Å and 1 Hg at 2.89 Å.", "Formation energy: −0.300 eV per atom, from simple cubic Hg (space group Pm-3m, not its usual form), tetragonal In (space group I4/mmm) and trigonal Te (space group P3_121).", "Magnetism: no moments survive from a start with parallel spins.", "Band gap (PBE): 0.51 eV, direct, at Γ. Spin–orbit coupling, which is left out, may narrow or close this gap. In our tests on 257 tellurides, pooled over methods from PBE and r²SCAN to hybrids and G₀W₀, it took 0.2 eV off the gap in the median, and up to 0.6."]}, "run_times": {"this_calculation": ["VASP, PBE single point, 2 runs (7 atoms): 21 s (16 k-points, spin-polarised, light settings) and 29 s (128 k-points) on 16 vCPUs.", "The learned potential PET-OMat, finite-difference Hessian to precondition DFT's relaxation, 2 runs (7 atoms): 8 to 13 s each on 4 vCPUs (Intel Xeon).", "VASP, PBE relaxation, 2 runs (7 atoms): 81 s (36 k-points, 4 steps) and 85 s (75 k-points, 3 steps) on 16 vCPUs.", "VASP, PBE single point with band energies (7 atoms, 75 k-points, bands at 83 k-points): 82 s on 16 vCPUs (AMD EPYC).", "Together these used 81 vCPU-minutes."]}}